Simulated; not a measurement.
{"material": "amorphous Sb₅Se₆₁S₃₄", "nominal_atomic_percent": {"S": 34.0, "Sb": 5.0, "Se": 61.0}, "how_its_cells_were_made": "A learned potential (a NEP) cooled 6 melts of about 100 atoms (starting temperature 1200 K) at 0.7 K/ps, under 0.3 GPa, and another, PET-MAD, annealed them. VASP, in r²SCAN+rVV10 without spin, then relaxed each glass's atoms and volume at 0 K. The melts were cooled under a load, which was chosen to bring six trial glasses near their measured densities. So fast a quench leaves more disorder than a real glass has, and the composition may really crystallise or unmix.", "cell": "Number 5 of 6. One cell's values scatter about the glass's.", "atoms_in_the_cell": {"S": 34, "Sb": 4, "Se": 61}, "structure": {"method": "A learned potential's quench, last relaxed in r²SCAN+rVV10 by our DFT code.", "cubic_cell_side_angstrom": 14.504, "positions_angstrom": {"S": [[5.6, 7.31, 5.14], [13.09, 4.23, 6.65], [1.27, 5.97, 5.65], [6.75, 4.62, 10.92], [12.65, 13.3, 1.65], [8.84, 1.0, 6.79], [3.22, 1.4, 13.33], [5.13, 7.63, 11.98], [11.48, 9.09, 8.09], [0.58, 9.55, 5.56], [12.13, 12.65, 8.93], [5.09, 4.89, 1.74], [3.08, 11.51, 9.95], [14.0, 6.72, 10.08], [14.28, 1.37, 3.66], [9.95, 7.8, 8.41], [9.48, 0.73, 0.45], [12.32, 5.5, 0.39], [3.92, 6.4, 1.06], [4.11, 12.18, 5.48], [6.62, 4.69, 0.34], [9.7, 10.59, 13.05], [8.22, 8.98, 8.42], [6.75, 2.87, 3.6], [11.69, 13.5, 7.12], [12.64, 9.59, 11.36], [10.63, 2.38, 0.44], [11.65, 3.9, 5.17], [1.29, 0.53, 4.74], [0.5, 4.07, 5.96], [13.71, 11.32, 8.6], [2.2, 9.78, 10.39], [3.18, 3.74, 9.34], [12.43, 0.91, 7.18]], "Sb": [[10.53, 2.26, 8.14], [4.75, 5.68, 6.8], [5.98, 2.35, 5.9], [11.83, 8.41, 13.38]], "Se": [[6.33, 11.69, 2.75], [6.13, 13.68, 8.31], [3.7, 12.51, 0.26], [7.13, 9.09, 0.46], [7.5, 7.78, 2.34], [2.99, 7.48, 12.5], [2.59, 0.27, 9.9], [2.01, 6.04, 3.55], [7.01, 4.43, 7.06], [2.83, 14.39, 3.24], [0.25, 6.99, 2.36], [5.68, 13.34, 1.18], [0.22, 0.06, 10.17], [11.48, 9.88, 6.01], [12.87, 11.23, 2.39], [4.1, 10.33, 6.67], [9.14, 6.17, 1.87], [4.7, 2.8, 12.51], [8.89, 2.37, 3.54], [10.91, 6.86, 3.24], [0.79, 9.68, 0.03], [13.32, 6.28, 13.04], [7.8, 10.59, 11.73], [4.36, 10.81, 13.27], [5.0, 11.69, 11.21], [8.73, 5.04, 9.94], [2.75, 1.85, 8.2], [13.12, 8.7, 4.87], [10.28, 5.23, 11.65], [0.35, 7.8, 8.35], [2.73, 5.61, 13.84], [1.61, 3.87, 10.87], [14.33, 0.27, 12.42], [13.03, 11.53, 12.33], [8.62, 10.95, 0.42], [14.15, 4.54, 9.78], [3.51, 1.94, 2.35], [0.48, 11.74, 5.33], [13.89, 4.83, 1.72], [0.65, 10.76, 2.09], [8.61, 10.8, 9.56], [8.98, 1.66, 11.68], [6.16, 12.72, 4.85], [10.41, 5.72, 5.23], [6.5, 2.64, 14.04], [0.83, 12.37, 7.61], [3.84, 3.74, 5.34], [12.49, 0.08, 3.47], [9.08, 0.24, 2.65], [8.44, 13.61, 7.85], [2.61, 8.13, 8.86], [13.66, 2.55, 12.93], [10.71, 0.85, 10.3], [5.91, 0.86, 9.94], [9.65, 7.38, 12.42], [0.81, 11.37, 12.9], [12.85, 1.93, 0.53], [2.1, 2.33, 0.5], [7.31, 0.04, 11.65], [3.79, 8.59, 5.08], [5.43, 6.24, 10.25]]}}, "density": {"method": "The volume that VASP's r²SCAN+rVV10 gave after the learned potential's quench.", "known_error": "It was about 4% under the measured density in 32 chalcogenide glasses and films.", "g_per_cm3": 3.48}, "thermal_conductivity": {"method": "Calculated by the harmonic theory of Allen and Feldman, in r²SCAN+rVV10 without spin, by our plane-wave PAW DFT code. That relaxed the cell's atoms again at its volume, to 0.003 eV/Å, and found its force constants by perturbation theory, at 300 eV and Γ. They were interpolated to 4×4×4 wavevectors, with the long-ranged forces of the Born charges. A mode's diffusivity sums its couplings to the others by the heat flux, and we gave that sum's delta function a Gaussian's standard deviation of 0.42 meV, which is four spacings of the lower half of the modes. The modes have Bose–Einstein statistics, and the structure is frozen at every temperature. Anharmonicity, the long free paths of sound waves, any electrons' heat and a film's interfaces are left out.", "known_error": "It usually reads low, and it failed its check on changes. For about 35 chalcogenide glasses and films at room temperature, it gave a median of about 0.75 of the measured value, and 0.6 to 1.15 for eight in ten. Most bulk selenides read about 0.7, as did Ge₂Sb₂Te₅, the best-measured film, while one laboratory's films and two Te-rich glasses mostly read high. It followed the changes among bulk Ge–Ga–Se glasses, but among like tellurides it did worse than assuming none. Other temperatures are unchecked, and many such glasses soften or crystallise below 600 K.", "cautions": ["Some of these results are doubtful; see the notes after them."], "at_300_k_w_per_m_k": 0.124, "along_x_y_and_z_at_300_k_w_per_m_k": [0.113, 0.11, 0.147], "by_temperature_w_per_m_k": {"100 K": 0.117, "150 K": 0.121, "200 K": 0.122, "250 K": 0.123, "300 K": 0.124, "400 K": 0.124, "500 K": 0.124, "600 K": 0.124}, "notes_on_the_results": {"cautions": ["In this cell, some interpolated modes away from Γ are imaginary, and are left out."]}}, "dielectric_response": {"method": "Perturbation theory in r²SCAN+rVV10 by our DFT code, on one shifted k-point, with the ions' part from the harmonic modes at Γ. One soft mode can dominate that part in a cell.", "known_error": "These weren't checked against measurements, and defect levels in a quenched cell's gap can inflate them. In 99 chalcogenide cells the electronic constant was a median 6% above that of a method in VASP, and the static one 9%.", "electronic_dielectric_constant": 5.95, "static_dielectric_constant": 6.89, "mean_born_charges_e": {"S": -0.31, "Sb": 2.32, "Se": 0.02}}, "run_times": ["r²SCAN+rVV10 relaxation, perturbation theory with a field and Allen–Feldman sums in our DFT code (99 atoms): 1,436 s on 16 vCPUs (AMD EPYC)."]}